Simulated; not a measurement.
{"formula": "CaGa2As2", "space_group": "P6_3/mmc", "property": "surface energy and band edges", "of": {"face": "(0 0 0 1)", "termination": "Ga, with As at 1.03 Å beneath it as cut"}, "method": {"name": "r²SCAN on a slab, with HSE06 for the band edges that are marked so", "program": "dft", "known_error": "In our tests on ten faces, ionisation energies were on average 0.4 eV off in HSE06 and 0.8 in r²SCAN, and up to 1.1 and 1.7 too low (MgO), and seven faces' affinities 0.3 and 0.4 eV off on average, and up to 0.9 and 1.2; the surface energy is untested."}, "notes": ["The band edges are the crystal's own, and leave out the face's states in the gap.", "The cut breaks 7.3 Ga–Ga (2.45 Å) bonds per nm², for the two new faces together.", "The slab is bare and stoichiometric. A learned potential (PET-OMat) chose its cut and starting positions, from which r²SCAN relaxed it, with its middle held. A reconstruction may have been missed."], "caution": "The crystal's structure or ground state is in some doubt; see the notes after the results.", "structure": {"cell": {"a": 3.975, "c": 16.729}, "sites": [["Ca", "2a", 0, 0, 0], ["Ga", "4f", "1/3", "2/3", 0.1769], ["As", "4f", "1/3", "2/3", 0.6153]], "relaxed_in": "r²SCAN", "starting_structure": "a guess, made by putting other elements into another crystal's structure, and relaxing or resizing it with learned potentials", "slab": {"atoms": 40, "thickness_A": 33.5, "surface_cell": {"a": 3.97, "b": 6.88, "gamma": 90.0}}}, "values": {"surface_energy_J_per_m2": 1.03, "ionisation_energy_eV": 4.07, "electron_affinity_eV": 3.81, "ionisation_energy_hse06_eV": 4.11, "electron_affinity_hse06_eV": 3.63, "empty_surface_states_below_conduction_bottom_eV": 0.46, "tensile_surface_stress_averaged_over_directions_N_per_m": -0.8, "outer_atoms_move_out_from_slab_middle_A": {"Ga": {"least": -0.61, "greatest": 0.6}}}, "ground_state": {"method": "r²SCAN", "program": "dft", "energy_above_hull_meV_per_atom": 0, "magnetic_order": "none"}, "notes_on_the_results": {"notes": ["Relaxing doubles the face's cell.", "The whole of the slab's own gap lies at least 0.2 eV under the crystal's gap. In a thick crystal, charge would pass between the face and the inside and bend the bands, so the ionisation energy and the affinity may be too low by about as much.", "The remaining notes are on the crystal's structure and ground state.", "In r²SCAN, a gap as narrow as this crystal's is often half the real one, or less."]}, "run_times": {"this_property": ["The learned potential PET-OMat, first guess at the structure, which DFT may not use (10 atoms): 10 s on 4 vCPUs (AMD EPYC).", "The learned potential PET-OMat, screening and relaxations of candidate slabs, 3 runs (at most 128 atoms): from 47 s (1 face) to 7.1 min (14 faces) on 16 vCPUs, summing to 10 min.", "r²SCAN relaxation in a fixed cell, 8 runs (cell with vacuum): from 30 s (30 atoms, 12 k-points, 6 steps) to 16 min (120 atoms, 20 k-points, 8 steps) on 16 vCPUs, summing to 28 min.", "r²SCAN single point, 11 runs: from 19 s (20 atoms, 120 k-points) to 18 min (120 atoms, 28 k-points, cell with vacuum) on 16 vCPUs (Intel Xeon), summing to 47 min.", "r²SCAN single point, 5 runs: from 18 s (20 atoms, 15 k-points, cell with vacuum) to 95 s (10 atoms, 1,064 k-points) on 4 vCPUs (Intel Xeon), summing to 3.9 min.", "HSE06 single point with band energies (10 atoms, 98 k-points, bands at 1 k-point): 29 s on 16 vCPUs (Intel Xeon).", "HSE06 single point with band energies (10 atoms, 98 k-points, bands at 3 k-points): 40 s on 16 vCPUs (AMD EPYC).", "r²SCAN single point with band energies, 2 runs (10 atoms, bands at 1 k-point): 7 s (98 k-points) and 8 s (128 k-points) on 4 vCPUs (Intel Xeon).", "r²SCAN single point with band energies (40 atoms, 40 k-points, bands at 26 k-points, cell with vacuum): 2.2 min on 16 vCPUs (Intel Xeon).", "HSE06 single point, 3 runs (cell with vacuum): from 1.8 min (20 atoms, 15 k-points) to 21 min (80 atoms, 6 k-points) on 16 vCPUs (Intel Xeon), summing to 26 min.", "Together these used 31 vCPU-hours.", "These runs were for 4 cuts of its faces together."]}}